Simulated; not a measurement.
{"formula": "PbB2O3F2", "space_group": "P31m", "property": "quasiparticle band gap", "method": {"name": "G₀W₀ from r²SCAN with the DFT code's correction for the incomplete basis, without phonons or spin–orbit coupling, but for the values that name the coupling", "program": "The DFT code, with the basis correction from", "known_error": "Our tests against measurement on such crystals had an extrapolated basis in place of the DFT code's correction. In our tests on nine simple compounds of Tl, Pb or Bi, G₀W₀ from r²SCAN was 0.3 eV too wide on average with spin–orbit coupling."}, "notes": ["For the gap with spin–orbit coupling, each band edge is moved as the coupling moves it in r²SCAN.", "Excitons absorb light below this gap: by some tens of meV in a covalent semiconductor, by up to several tenths of an eV in an oxide, and by 1 to 4 eV where molecular ions or separate groups, such as NO₂⁻ or VO₄³⁻, hold them.", "Coordinates of k are in the reciprocal axes of the conventional cell."], "structure": {"cell": {"a": 4.527, "c": 4.716}, "sites": [["Pb", "1a", 0, 0, 0], ["B", "2b", "1/3", "2/3", 0.4364], ["O", "3c", 0.3998, 0, 0.3381], ["F", "2b", "1/3", "2/3", 0.7451]], "relaxed_in": "r²SCAN", "starting_structure": "a calculated one from the Open Quantum Materials Database"}, "values": {"band_gap_eV": 8.22, "gap_type": "indirect", "valence_top_at": "near k = (0.67, −0.33, 0.15)", "conduction_bottom_at": "M", "least_direct_gap_eV": 8.39, "least_direct_gap_at": "near k = (0.41, 0, 0)", "numerical_error_eV": 0.2, "quasiparticle_weight_at_valence_top": 0.82, "quasiparticle_weight_at_conduction_bottom": 0.86, "gap_between_the_same_states_in_r²SCAN_eV": 5.87, "gap_between_the_same_states_with_bare_exchange_eV": 14.0, "band_gap_with_spin_orbit_eV": 7.57, "least_direct_gap_with_spin_orbit_eV": 7.71}, "ground_state": {"method": "r²SCAN", "program": "dft", "energy_above_hull_meV_per_atom": 0, "band_gap_eV": 5.87, "band_gap_with_spin_orbit_eV": 5.21, "magnetic_order": "none"}, "notes_on_the_results": {"notes": ["On 96 k-points, with the screening and the empty bands cut off at 100 eV, G₀W₀'s gap is an unconverged 7.73 eV between the final edge states. Extrapolating the mesh, from 48 and 96 points, changes that by 0.00 eV. The DFT code's own correction for the incomplete basis, taken from two further runs on that finer mesh, one without it and one with it and with the program's own choice of bands and screening cutoff, changes it by +0.49 eV. An edge lies between the mesh's points, where the correction is interpolated. The numerical error is about ±0.20 eV, mostly from the basis. The basis's share of that error isn't measured for this crystal, but is taken as 40% of the correction, and at least 0.05 eV.", "Leaving out phonons usually makes so wide a gap wider than the real one, but G₀W₀ itself can fall short here, and the two errors then partly cancel: against measured gaps with the phonons' narrowing removed, G₀W₀ from r²SCAN (with an extrapolated basis) was 0.3 eV too narrow in MgO and 0.9 in LiF.", "As is usual, this G₀W₀ takes only the self-energy's diagonal, and linearises the quasiparticle equation. The weights Z are from the runs without the basis correction.", "The DFT code gives the quasiparticle levels and their correction for the basis, and our own scripts extrapolate them in k-points and interpolate them onto a denser mesh of k-points."]}, "run_times": {"this_property": ["G₀W₀@r²SCAN quasiparticle energies with their ground state, 2 runs (8 atoms, 216 bands, 100 eV screening cutoff): 12 s (48 k-points) and 28 s (96 k-points) on 4 vCPUs (Intel Xeon).", "r²SCAN single point with band energies, 2 runs (8 atoms, 5×5×5 k-mesh): 6 s (bands at 19 k-points) and 7 s (bands at 4 k-points) on 4 vCPUs (Intel Xeon).", "G₀W₀@r²SCAN quasiparticle energies without the basis correction, with their ground state (8 atoms, 96 k-points, 216 bands, 100 eV screening cutoff): 27 s on 4 vCPUs (Intel Xeon).", "G₀W₀@r²SCAN quasiparticle energies with the basis correction, with their ground state (8 atoms, 96 k-points, 153 bands, 100 eV screening cutoff): 28 s on 4 vCPUs (Intel Xeon).", "r²SCAN+SOC single point with band energies (8 atoms, 5×5×5 k-mesh, with a search for the band edges over many further k-points): 4 s on 16 vCPUs (AMD EPYC).", "Together these used 8.3 vCPU-minutes."]}}